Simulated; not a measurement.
{"formula": "ScHf2TiP4", "space_group": "P2/m", "property": "electric field gradients and quadrupole couplings", "method": {"name": "r²SCAN", "program": "dft", "known_error": "In our tests on 74 crystals, none a known magnet or with a U, 83 quadrupole couplings lay typically 10% from the measured ones, but small ones can be far off, and in four salts with nearly degenerate d orbitals Fe's Mössbauer splittings were mostly 1.6 to 3 times too large."}, "notes": ["The gradients are for atoms at rest. Vzz is the tensor's principal value of largest size. A coupling is the size of eQVzz/h, for the isotope's tabulated quadrupole moment Q (Stone, IAEA, INDC(NDS)-0833, 2021). A site's number counts its element's sites in the structure's order.", "Spin–orbit coupling is left out, which can move the gradients at and beside Hf. In our tests it moved some heavy elements' by next to nothing, and Bi's in Bi₂Se₃ by over half.", "The gradients are those of the magnetic state, whose order, uneven filling of the orbitals or slight distortion can give a site a gradient or an asymmetry that the structure's symmetry forbids. Where it makes a site's atoms differ, the largest is given. An NQR line leaves out the hyperfine field of that order, which would split it."], "caution": "The crystal's structure or ground state is in some doubt; see the notes after the results.", "structure": {"cell": {"a": 6.35, "b": 3.674, "c": 6.363, "beta": 109.39}, "sites": [["Sc", "1a", 0, 0, 0], ["Hf", "1e", 0.5, 0.5, 0], ["Hf", "1g", 0.5, 0, 0.5], ["Ti", "1f", 0, 0.5, 0.5], ["P", "2m", 0.2441, 0, 0.7435], ["P", "2n", 0.2476, 0.5, 0.2539]], "relaxed_in": "r²SCAN", "starting_structure": "a calculated one from the Alexandria database"}, "values": {"sites": {"Sc": {"Vzz_1e21_V_per_m2": -0.26, "asymmetry": 0.63, "Vzz_axis": "along b", "isotope": "45Sc", "quadrupole_coupling_size_MHz": 1.39, "highest_NQR_line_MHz": 0.285}, "Hf1": {"Vzz_1e21_V_per_m2": -2.2, "asymmetry": 0.79, "isotope": "177Hf", "quadrupole_coupling_size_MHz": 179, "highest_NQR_line_MHz": 35.9}, "Hf2": {"Vzz_1e21_V_per_m2": -1.82, "asymmetry": 0.2, "isotope": "177Hf", "quadrupole_coupling_size_MHz": 148, "highest_NQR_line_MHz": 31.7}, "Ti": {"Vzz_1e21_V_per_m2": -0.81, "asymmetry": 0.01, "isotope": "49Ti", "quadrupole_coupling_size_MHz": 4.84, "highest_NQR_line_MHz": 1.04}, "P1": {"Vzz_1e21_V_per_m2": -0.91, "asymmetry": 0.15}, "P2": {"Vzz_1e21_V_per_m2": 0.8, "asymmetry": 0.16}}}, "ground_state": {"method": "r²SCAN", "program": "dft", "energy_above_hull_meV_per_atom": 61, "magnetic_order": "antiferromagnetic"}, "notes_on_the_results": {"notes": ["At Hf1, Hf2, Ti, P1 and P2, a coarser mesh of k-points may change the gradient by up to a quarter, or by 0.04 × 10²¹ V/m² where it is small.", "The remaining notes are on the crystal's structure and ground state.", "Only some starts reach its moments, and DFT often gives such a metal moments that the real one lacks, so this one's may not be real."]}, "run_times": {"this_property": ["r²SCAN single point with electric field gradients, 2 runs (16 atoms, spin-polarised): 72 s (300 k-points) and 2.5 min (672 k-points) on 16 vCPUs (AMD EPYC)."]}}